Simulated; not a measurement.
{"formula": "SrMg4In15", "space_group": "P4/mmm", "property": "Bader charges", "method": {"name": "r²SCAN, with Bader's analysis of the density", "program": "our DFT code", "known_error": "In our tests on over 100 crystals, our DFT code's and VASP's mean charges of an element differed by 0.01 e in the median, and by about 0.3 e at most, in perchlorates, where our DFT code's match a calculation with all the electrons."}, "notes": ["Sites are numbered by element in the order of the structure's list, and are given only where an element's atoms differ by 0.05 e or more.", "A Bader charge is not an oxidation state: in a salt it's usually smaller, and in an alloy it also counts how the atoms share the space.", "Our own script averages the atoms' charges, and gives any maximum of the density on a bond between two like atoms of a non-metal or metalloid to those atoms.", "Electrons between the atoms, as in an electride, count as an atom's unless the density has a maximum there."], "structure": {"cell": {"a": 4.664, "c": 23.01}, "sites": [["Sr", "1a", 0, 0, 0], ["Mg", "2g", 0, 0, 0.2053], ["Mg", "2g", 0, 0, 0.4018], ["In", "1c", 0.5, 0.5, 0], ["In", "2e", 0, 0.5, 0.5], ["In", "2h", 0.5, 0.5, 0.2073], ["In", "2h", 0.5, 0.5, 0.4026], ["In", "4i", 0, 0.5, 0.1103], ["In", "4i", 0, 0.5, 0.3042]], "relaxed_in": "r²SCAN", "starting_structure": "a calculated one from the Alexandria database"}, "values": {"mean_charges_e": {"Sr": 1.26, "Mg": 1.45, "In": -0.47}, "charges_of_unlike_sites_e": {"In1": -0.41, "In2": -0.51, "In3": -0.46, "In4": -0.41, "In5": -0.47, "In6": -0.49}, "mean_basin_volumes_Å3": {"Sr": 19.1, "Mg": 8.5, "In": 29.8}}, "ground_state": {"method": "r²SCAN", "program": "our DFT code", "energy_above_hull_meV_per_atom": 40, "magnetic_order": "none"}, "run_times": {"this_property": ["Our DFT code, r²SCAN single point with Bader charges (20 atoms, 392 k-points): 37 s on 16 vCPUs (Intel Xeon)."]}}